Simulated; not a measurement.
{"material": "amorphous Ta₀.₆Al₀.₄O₂.₁ on InGaAs₂", "family": "amorphous insulators on silicon, germanium and other cubic channels", "design": {"channel": "InGaAs2", "host": "Ta", "guest": "Al", "share": 0.4, "nitrogen": 0}, "what": "one cell of amorphous Ta₀.₆Al₀.₄O₂.₁", "formula": "Al14Ta20O71", "method": "Quenched from the melt with the learned potential PET-MAD, which also gave the vibrations, and relaxed with its cell in r²SCAN (our DFT code). The gap with vibrations is from one snapshot, so its difference from the gap at rest is noisy. A gap is at Γ. It passes over one filled level for every 20 anions, and up to as many empty ones that are spread over fewer than ten atoms. The optical permittivity is from r²SCAN in VASP.", "check_against_measurements": {"summary": "This method failed its check, against internal photoemission from one group on 12 channels and photoemission from seven groups on silicon. Between channels, a change in the insulator's conduction edge over the channel's valence edge was 0.68 eV off (root mean square), where 0.5 was allowed and predicting no change gives 0.70. A change of insulator was 0.69 eV off for electrons, against 0.64, and 0.87 for holes, against 0.92. Without silica, both were about twice as far off as predicting no change. Against internal photoemission, the conduction edges of insulators other than silica lay 0.5 eV too low on silicon, on average, and 0.5 eV too high on germanium. Barriers for holes were 0.7 eV too high on average, and Al₂O₃'s and HfO₂'s on silicon 0.9 to 2.3 eV too high. Nine of the alloy channels weren't compared, SiGe among them. The channel's gap, which the barrier for electrons subtracts, is unchecked, as are the density, the permittivity and the bonds.", "properties": {}}, "caveats": ["By our own rule, a cell is partly crystallised if its cations' strongest Bragg peak is over half a perfect crystal's. Glassy ones have 0.15 to 0.4 of it, and some lie between.", "The hybrid's gaps of these glasses can miss those of real films by about 2 eV either way. Silica's is 9.9 eV against a measured 8.9 (Afanas'ev and Stesmans, 2000)."], "quench_ps": 13.8, "partly_crystallised": false, "density_g_cm3": 5.717, "optical_permittivity_zz": 3.375, "gap_ev": {"r2scan": 4.352, "hse06": 5.328, "dielectric_dependent_pbe0": 6.541, "dielectric_dependent_pbe0_with_vibrations": 6.615}, "cations": {"Al": {"anions_around": 4.5, "median_bond_angstrom": 1.788}, "Ta": {"anions_around": 5.45, "median_bond_angstrom": 1.955}}, "largest_force_left_ev_angstrom": 0.028, "structure_from_learned_potential": {"lattice_angstrom": [[11.428, 0.0, 0.0], [0.0, 11.428, 0.0], [0.0, 0.0, 11.428]], "sites_fractional": [["Ta", 0.9601, 0.1107, 0.8628], ["O", 0.0658, 0.4514, 0.9799], ["Ta", 0.4713, 0.6489, 0.9685], ["Ta", 0.6324, 0.3619, 0.7413], ["Al", 0.2154, 0.6095, 0.3373], ["O", 0.0195, 0.7213, 0.886], ["O", 0.2696, 0.2063, 0.8796], ["Ta", 0.3119, 0.0546, 0.8719], ["O", 0.9475, 0.2468, 0.328], ["O", 0.9906, 0.0072, 0.7137], ["Ta", 0.6246, 0.9292, 0.2551], ["O", 0.9186, 0.6529, 0.5143], ["O", 0.2977, 0.0144, 0.0349], ["O", 0.3696, 0.1891, 0.2023], ["O", 0.4614, 0.4841, 0.0333], ["O", 0.0167, 0.9996, 0.2272], ["O", 0.2026, 0.2942, 0.3817], ["Al", 0.9423, 0.349, 0.9751], ["O", 0.8889, 0.4269, 0.8494], ["O", 0.8402, 0.1954, 0.9438], ["O", 0.8874, 0.4524, 0.3546], ["Ta", 0.6124, 0.4293, 0.0525], ["O", 0.3124, 0.3947, 0.5882], ["Al", 0.371, 0.0393, 0.1731], ["Al", 0.7294, 0.1644, 0.0518], ["O", 0.636, 0.6132, 0.0495], ["Ta", 0.7395, 0.7192, 0.6043], ["O", 0.2182, 0.9723, 0.7681], ["O", 0.0896, 0.393, 0.2307], ["O", 0.3858, 0.882, 0.4764], ["O", 0.7706, 0.3911, 0.6491], ["O", 0.4811, 0.9399, 0.1741], ["O", 0.2458, 0.3732, 0.0758], ["O", 0.9166, 0.7979, 0.1181], ["Al", 0.2279, 0.7408, 0.1343], ["O", 0.0522, 0.2407, 0.936], ["O", 0.7012, 0.2755, 0.3867], ["Ta", 0.8081, 0.3367, 0.258], ["Al", 0.8336, 0.5886, 0.4015], ["O", 0.7931, 0.1694, 0.1947], ["O", 0.3412, 0.7066, 0.0394], ["O", 0.8673, 0.5757, 0.015], ["Al", 0.1395, 0.0039, 0.1251], ["Al", 0.1175, 0.9317, 0.6585], ["O", 0.4178, 0.6105, 0.8231], ["Ta", 0.6123, 0.0869, 0.7153], ["O", 0.8649, 0.9676, 0.9162], ["O", 0.5035, 0.4453, 0.7012], ["Al", 0.5332, 0.881, 0.5153], ["O", 0.3239, 0.5032, 0.3494], ["O", 0.1328, 0.8477, 0.0764], ["O", 0.1048, 0.5316, 0.4282], ["O", 0.1696, 0.7317, 0.4467], ["Ta", 0.5742, 0.1951, 0.4454], ["Ta", 0.248, 0.8793, 0.3984], ["O", 0.2289, 0.6051, 0.6489], ["O", 0.0613, 0.0143, 0.9685], ["O", 0.6175, 0.2678, 0.0549], ["O", 0.1554, 0.612, 0.1799], ["O", 0.0016, 0.5394, 0.7073], ["Ta", 0.7813, 0.6862, 0.1124], ["O", 0.6831, 0.8249, 0.1248], ["O", 0.9143, 0.0518, 0.4692], ["O", 0.8046, 0.6526, 0.2655], ["Ta", 0.9049, 0.0795, 0.3091], ["Al", 0.8729, 0.0027, 0.6066], ["O", 0.5619, 0.0302, 0.5586], ["O", 0.1407, 0.1601, 0.1462], ["O", 0.6655, 0.0278, 0.031], ["O", 0.447, 0.2853, 0.4176], ["O", 0.7069, 0.6133, 0.4853], ["Ta", 0.2277, 0.2717, 0.2133], ["O", 0.5911, 0.2368, 0.6126], ["Al", 0.3234, 0.3802, 0.4378], ["Al", 0.1854, 0.3314, 0.933], ["O", 0.7855, 0.6399, 0.7461], ["Al", 0.1292, 0.4793, 0.1145], ["O", 0.7735, 0.0937, 0.6797], ["Ta", 0.9791, 0.8518, 0.9814], ["O", 0.4559, 0.0531, 0.7987], ["O", 0.2496, 0.9819, 0.2591], ["O", 0.6783, 0.4367, 0.2076], ["Ta", 0.685, 0.8901, 0.9437], ["O", 0.5487, 0.795, 0.9356], ["O", 0.8174, 0.8604, 0.589], ["Ta", 0.3311, 0.4952, 0.7138], ["O", 0.8677, 0.3623, 0.1065], ["O", 0.2433, 0.424, 0.8244], ["O", 0.6191, 0.2173, 0.8228], ["O", 0.0706, 0.7857, 0.6497], ["O", 0.8035, 0.7663, 0.9351], ["O", 0.5897, 0.7804, 0.6167], ["O", 0.5741, 0.076, 0.3306], ["Al", 0.0456, 0.3842, 0.3837], ["O", 0.1597, 0.9581, 0.5125], ["O", 0.9663, 0.2316, 0.737], ["Ta", 0.9046, 0.5994, 0.8542], ["O", 0.6594, 0.4375, 0.8885], ["O", 0.5988, 0.8375, 0.383], ["O", 0.7832, 0.9693, 0.2861], ["Ta", 0.0809, 0.6452, 0.5696], ["O", 0.6561, 0.9433, 0.7936], ["O", 0.0034, 0.3592, 0.5352], ["Ta", 0.9334, 0.3782, 0.6758], ["O", 0.2821, 0.7548, 0.2769]]}, "structure_after_r2scan": {"lattice_angstrom": [[11.511, 0.21, 0.053], [0.21, 11.582, -0.138], [0.053, -0.138, 11.189]], "sites_fractional": [["Ta", 0.9536, 0.1196, 0.8732], ["O", 0.0786, 0.4564, 0.9788], ["Ta", 0.4869, 0.6483, 0.9693], ["Ta", 0.6296, 0.3596, 0.7447], ["Al", 0.219, 0.612, 0.3361], ["O", 0.0285, 0.7201, 0.8796], ["O", 0.2281, 0.1897, 0.8654], ["Ta", 0.2978, 0.0468, 0.8641], ["O", 0.9502, 0.2468, 0.3251], ["O", 0.983, 0.0099, 0.7188], ["Ta", 0.6302, 0.935, 0.2465], ["O", 0.9154, 0.6558, 0.5132], ["O", 0.2961, 0.0111, 0.0306], ["O", 0.3673, 0.1753, 0.2022], ["O", 0.4769, 0.4939, 0.0436], ["O", 0.0208, 0.9942, 0.2305], ["O", 0.2045, 0.3003, 0.3808], ["Al", 0.9387, 0.3949, 0.9893], ["O", 0.8939, 0.439, 0.8451], ["O", 0.8144, 0.1745, 0.933], ["O", 0.887, 0.4482, 0.3571], ["Ta", 0.6251, 0.4274, 0.0687], ["O", 0.3191, 0.4013, 0.5856], ["Al", 0.3704, 0.0273, 0.171], ["Al", 0.7186, 0.16, 0.056], ["O", 0.6565, 0.6059, 0.0546], ["Ta", 0.7394, 0.7288, 0.5985], ["O", 0.2132, 0.9503, 0.7681], ["O", 0.0878, 0.394, 0.2233], ["O", 0.3852, 0.8826, 0.4763], ["O", 0.7691, 0.3837, 0.6496], ["O", 0.4829, 0.9292, 0.1731], ["O", 0.25, 0.3576, 0.07], ["O", 0.9282, 0.7926, 0.1192], ["Al", 0.2379, 0.7396, 0.1304], ["O", 0.0239, 0.2555, 0.9539], ["O", 0.7076, 0.2649, 0.3922], ["Ta", 0.8031, 0.3334, 0.2654], ["Al", 0.8341, 0.5866, 0.4019], ["O", 0.8027, 0.1746, 0.1883], ["O", 0.3636, 0.7194, 0.0456], ["O", 0.8914, 0.5718, 0.0125], ["Al", 0.1404, 0.0011, 0.1243], ["Al", 0.1067, 0.9273, 0.6597], ["O", 0.4146, 0.6104, 0.8293], ["Ta", 0.6, 0.0917, 0.7154], ["O", 0.8651, 0.9575, 0.9236], ["O", 0.5032, 0.4479, 0.7076], ["Al", 0.5318, 0.8891, 0.5112], ["O", 0.3248, 0.5023, 0.3425], ["O", 0.1416, 0.846, 0.0719], ["O", 0.1043, 0.5353, 0.4224], ["O", 0.1758, 0.7288, 0.4515], ["Ta", 0.5723, 0.195, 0.4425], ["Ta", 0.2478, 0.8761, 0.3997], ["O", 0.2188, 0.6015, 0.6597], ["O", 0.0565, 0.0166, 0.9748], ["O", 0.6108, 0.2686, 0.0671], ["O", 0.1698, 0.6115, 0.1721], ["O", 0.9975, 0.5436, 0.7008], ["Ta", 0.7954, 0.6822, 0.1093], ["O", 0.6966, 0.8216, 0.1227], ["O", 0.9151, 0.0557, 0.4725], ["O", 0.8192, 0.6469, 0.263], ["Ta", 0.9081, 0.081, 0.3099], ["Al", 0.8677, 0.0055, 0.6089], ["O", 0.5518, 0.0389, 0.551], ["O", 0.138, 0.1552, 0.1512], ["O", 0.6628, 0.0214, 0.0509], ["O", 0.4501, 0.2893, 0.4071], ["O", 0.7047, 0.6205, 0.4794], ["Ta", 0.2288, 0.2637, 0.2106], ["O", 0.5836, 0.24, 0.6122], ["Al", 0.3261, 0.3844, 0.4326], ["Al", 0.1718, 0.3254, 0.9286], ["O", 0.7813, 0.6458, 0.7383], ["Al", 0.1467, 0.4769, 0.114], ["O", 0.7583, 0.0938, 0.6736], ["Ta", 0.9869, 0.8492, 0.9822], ["O", 0.4401, 0.0565, 0.7891], ["O", 0.2504, 0.9749, 0.2576], ["O", 0.6668, 0.4338, 0.2359], ["Ta", 0.6962, 0.8899, 0.9462], ["O", 0.5738, 0.7818, 0.9282], ["O", 0.8176, 0.8657, 0.5877], ["Ta", 0.329, 0.495, 0.7206], ["O", 0.829, 0.376, 0.0964], ["O", 0.2495, 0.4111, 0.8261], ["O", 0.6001, 0.2191, 0.8263], ["O", 0.0595, 0.7862, 0.6474], ["O", 0.8158, 0.7567, 0.9305], ["O", 0.5903, 0.7956, 0.6169], ["O", 0.5741, 0.0828, 0.3175], ["Al", 0.0468, 0.3865, 0.3811], ["O", 0.1531, 0.9551, 0.5135], ["O", 0.9627, 0.2319, 0.7396], ["Ta", 0.9075, 0.6124, 0.8435], ["O", 0.6655, 0.428, 0.8944], ["O", 0.609, 0.8502, 0.3802], ["O", 0.7856, 0.9797, 0.2822], ["Ta", 0.0779, 0.6442, 0.5689], ["O", 0.6501, 0.9579, 0.8065], ["O", 0.0086, 0.3617, 0.5353], ["Ta", 0.93, 0.376, 0.6765], ["O", 0.2849, 0.7511, 0.2778]]}, "run_times": ["r²SCAN and HSE06 on the channel's crystal in our DFT code (8 atoms): 279 s on 16 vCPUs (AMD EPYC).", "melt, quench and vibrations of the glass with PET-MAD, 6 runs (105 atoms): 1,544 to 1,998 s each on 4 vCPUs (AMD EPYC, Intel Xeon).", "r²SCAN relaxation of the glass in our DFT code, 6 runs (105 atoms): 143 to 488 s each on 16 vCPUs (AMD EPYC).", "levels of the glass in our DFT code, once with HSE06 and twice with dielectric-dependent PBE0, 6 runs (105 atoms): 181 to 343 s each on 16 vCPUs (AMD EPYC).", "melt and quench of the insulator on the channel with PET-MAD, 10 runs (249 atoms): 1,349 to 2,766 s each on 16 vCPUs (AMD EPYC).", "r²SCAN relaxation of the stack in our DFT code, 10 runs (249 atoms): 269 to 1,065 s each on 16 vCPUs (AMD EPYC, Intel Xeon)."]}